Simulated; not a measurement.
{"formula": "BaAg2TiSe3S", "space_group": "P1", "property": "dielectric response", "method": {"name": "r²SCAN perturbation theory for the field, and r²SCAN+rVV10 finite displacements for the vibrations, at 0 K", "program": "dft", "known_error": "In our tests against measurements, in r²SCAN, electronic permittivities over 5, in transition metals' compounds, were typically 16% too high (12 crystals), and static ones under 20 in those compounds were 13% off (10, mostly measured at room temperature)."}, "notes": ["In our tests on crystals that have gaps under 1.5 eV and no Pb or Bi, the electronic permittivity was up to 40% off.", "The indices and the reflectance, at normal incidence, hold well below the gap and above the vibrations, and the polarisability is by Clausius and Mossotti's relation. A single permittivity is a mean over directions, and the single index and the reflectance follow from the mean electronic permittivity. The principal indices are listed lowest first, and the birefringence is their spread.", "Tensors have x along a and y in the plane of a and b, and a Born tensor is that of the atom at its site's listed position, with a row for each direction of the field. An element's sites are numbered in the structure's order.", "The listed frequencies are harmonic, at Γ and transverse, with each degenerate set given once. Stability away from Γ wasn't calculated.", "The static permittivity is for a cell that keeps its shape, so it leaves out any part from a piezoelectric strain.", "The remaining notes are on the crystal's structure and ground state.", "r²SCAN+rVV10 puts Cu's and Ag's filled d levels too high, so such a compound's gap is typically 0.6 to 1.1 eV too narrow, and can close."], "caution": "Some of these results are doubtful; see the notes after them.", "values": {"static_permittivity": 14.3, "electronic_permittivity": 7.77, "ionic_permittivity": 6.57, "refractive_index": 2.79, "principal_refractive_indices": [2.691, 2.802, 2.864], "birefringence": 0.173, "reflectance_below_the_gap": 0.223, "electronic_polarisability_Å3_per_formula_unit": 34.4, "static_permittivity_tensor": [[15.2, -0.9, -0.7], [-0.9, 14.2, 1.5], [-0.7, 1.5, 13.6]], "electronic_permittivity_tensor": [[8.09, 0, 0.16], [0, 7.24, 0.04], [0.16, 0.04, 7.96]], "born_charges_e": [{"site": "Ag1", "mean": 1.1, "tensor": [[1.29, 0.32, 0.12], [0.32, 0.98, 0.05], [0.19, -0.13, 1.03]]}, {"site": "Ag2", "mean": 0.9, "tensor": [[0.94, -0.03, 0.07], [0, 0.78, -0.07], [0.1, -0.06, 0.99]]}, {"site": "Ba", "mean": 2.82, "tensor": [[2.89, 0.09, -0.28], [-0.01, 2.95, 0.28], [-0.29, 0.2, 2.63]]}, {"site": "Ti", "mean": 3.4, "tensor": [[3.76, -0.21, -0.28], [-0.54, 2.92, -0.42], [-0.27, 0.3, 3.5]]}, {"site": "Se1", "mean": -1.99, "tensor": [[-1.8, -0.3, -0.46], [0.03, -1.53, -0.78], [-0.55, -1.13, -2.65]]}, {"site": "Se2", "mean": -2.11, "tensor": [[-1.82, -0.32, 0.77], [-0.24, -1.82, 0.9], [0.79, 1.04, -2.68]]}, {"site": "Se3", "mean": -1.9, "tensor": [[-1.2, 0.53, 0.11], [0.28, -3.1, 0.06], [0.08, -0.07, -1.41]]}, {"site": "S", "mean": -2.22, "tensor": [[-4.05, -0.08, -0.04], [0.16, -1.19, -0.02], [-0.03, -0.16, -1.41]]}], "infrared_active_frequencies_cm-1": [31, 40, 54, 59, 71, 85, 94, 97, 104, 108, 114, 129, 143, 150, 164, 193, 244, 258, 308, 324, 415], "permittivity_that_each_adds": [1.35, 0.15, 0.11, 0.23, 0.71, 0.68, 0.18, 0.88, 0.46, 0.09, 0.4, 0.02, 0.1, 0.03, 0.02, 0.06, 0.01, 0.04, 0.4, 0.27, 0.37], "other_optical_frequencies_cm-1": [], "highest_polar_longitudinal_frequency_cm-1": 444}, "structure": {"cell": {"a": 6.347, "b": 6.48, "c": 6.613, "alpha": 100.71, "beta": 117.88, "gamma": 108.89}, "sites": [["Ag", "1a", 0, 0, 0], ["Ag", "1a", -0.0016, 0.2617, 0.3967], ["Ba", "1a", 0.4506, 0.6721, 0.1869], ["Ti", "1a", 0.5043, 0.1994, 0.7083], ["Se", "1a", 0.0937, 0.8531, 0.358], ["Se", "1a", 0.5107, 0.1739, 0.0706], ["Se", "1a", 0.5063, 0.5663, 0.6892], ["S", "1a", 0.8647, 0.2025, 0.7171]], "relaxed_in": "r²SCAN+rVV10", "starting_structure": "a calculated one from the Open Quantum Materials Database"}, "ground_state": {"method": "r²SCAN+rVV10", "program": "dft", "energy_above_hull_meV_per_atom": 47, "magnetic_order": "none"}, "notes_on_the_results": {"notes": ["The least direct gap is only 0.74 eV in r²SCAN+rVV10, whose gaps are usually too narrow, so the electronic permittivity and the figures that grow with it may be too large. In our tests r²SCAN's ε∞ was 7% above measurement in GaAs, but 29% in Cu₂O, whose band edge has d states.", "Of the 6.57 that the ions add to the mean permittivity, 1.35 comes from the vibration at 31 cm⁻¹ (kinetic energy 64% Ag and 21% Se), 0.88 from that at 97 cm⁻¹ (37% Se, 35% Ba and 15% Ag) and 0.71 from that at 71 cm⁻¹ (51% Ag, 24% Ba and 20% Se). The polar vibrations' mean frequency, weighted by what each adds and taken over inverse squares, is 57 cm⁻¹.", "The lowest optical vibration's kinetic energy is 64% Ag and 21% Se, and the highest one's 54% S and 45% Ti.", "The remaining notes are on the crystal's structure and ground state.", "The crystal's relaxation moved far from the starting structure."]}, "run_times": {"this_property": ["r²SCAN+rVV10 finite-difference Γ-point phonons with their ground state (8 atoms, 6×6×6 k-mesh): 5.0 min on 16 vCPUs (AMD EPYC).", "r²SCAN DFPT permittivity and Born charges with their ground state (8 atoms, 6×6×6 k-mesh, further k-points of its own for the field's response): 2.6 min on 16 vCPUs (Intel Xeon).", "Together these used 2.0 vCPU-hours."]}}